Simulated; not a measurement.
{"material": "amorphous In₅₂Ga₃₄W₁₄ oxide", "family": "amorphous oxide semiconductors", "design": {"base": "In", "second": "Ga", "second_percent": 34, "third": "W", "third_percent": 14, "fourth": null, "fourth_percent": 0}, "nominal_atomic_percent": {"Ga": 12.55, "In": 19.19, "O": 63.1, "W": 5.17}, "method": "One cell of this glass, which learned potentials quenched from the melt and DFT then relaxed. One cell's values scatter about the glass's. Springs kept the hot anions from pairing. So fast a quench leaves more disorder than a real glass has, and the composition may really crystallise or unmix. VASP then calculated the cells in r²SCAN+rVV10 at one k-point, without spin. A cell counts as relaxed if no force is over 0.15 eV/Å. A learned potential proposes how the ions follow a strain or a field, and directions in which it slides are pinned. That can leave one cell's modulus a fifth too high. The moduli are Voigt's averages, an upper bound. Neighbours are counted within 1.32 times the cation's usual distance to its three nearest anions, and their means are over the cations. The mean bond length averages each kind of bond's median. The formation energy is from the elements' crystals and molecules, whose runs had their own cutoff and k-meshes, with no correction. The electrons' responses are plain r²SCAN's. The spectrum is of independent electrons on a finer mesh, with the empty bands raised by HSE06's shift. Tauc's line is fitted where α is 30,000 to 200,000 per cm, and no gap is given where it ends well below the cells' lowest transitions. The index is at 633 nm, from ε∞ in a finite field, with that spectrum's dispersion.", "check_against_measurements": {"summary": "Against measurements on dense films and bulk glasses of oxides and oxynitrides, this method's mean error, and its root-mean-square error in a change, were: density 1% low and 5% (45 cases); Young's modulus 18% low and 21% (29 cases); index 1% high and 3% (34 cases); dielectric constant κ 3% low and 37% (76 cases); Tauc gap 13% low and 23% (31 cases, and 1 with no value). Over amorphous materials of all sorts, they were 1% high and 2% for 50 bond lengths, and 1% high and 13% for 53 coordination numbers. No formation energy or thermal conductivity was compared.", "properties": {"density": {"bar": "met", "least_change_taken_as_resolved": "12%"}, "Young's modulus": {"bar": "missed, with an error in a change of 21% (23% among films), against a bar of 11% and 64% for predicting no change", "least_change_taken_as_resolved": "26%"}, "refractive index": {"bar": "missed, with an error in a change of 4.1% among films, against a bar of 3.5% and 19% for predicting no change", "least_change_taken_as_resolved": "7%"}, "dielectric constant κ": {"bar": "missed, with an error in a change of 37% (45% among films), against a bar of 15% and 90% for predicting no change", "least_change_taken_as_resolved": "57%"}, "mean bond length": {"bar": "missed, with an error in a change of 2.7% among films, against a bar of 2% and 22% for predicting no change", "least_change_taken_as_resolved": "4%"}, "mean coordination number": {"bar": "missed, with an error in a change of 13% (15% among films), against a bar of 10% and 69% for predicting no change", "least_change_taken_as_resolved": "17%"}}}, "atoms_in_the_cell": {"Ga": 13, "In": 19, "O": 63, "W": 5}, "density_g_per_cm3": 6.471, "youngs_modulus_gpa": 89.101, "mean_coordination": 5.378, "mean_bond_length_angstrom": 2.033, "formation_energy_ev_per_atom": -1.948, "bulk_modulus_gpa": 102.005, "shear_modulus_gpa": 32.893, "failures": [], "structure_from_the_learned_potential": {"cubic_cell_side_angstrom": 10.916, "positions_angstrom": {"Ga": [[0.103, 5.335, 1.256], [4.087, 9.908, 1.951], [1.305, 3.174, 9.792], [0.141, 2.332, 4.109], [1.058, 5.957, 7.971], [5.602, 7.08, 0.847], [4.33, 8.832, 4.498], [2.625, 6.807, 2.578], [1.624, 1.015, 1.465], [8.396, 6.491, 1.064], [6.765, 0.931, 8.821], [2.538, 6.918, 5.862], [9.774, 7.916, 9.576]], "In": [[4.294, 1.574, 10.434], [9.602, 10.869, 2.992], [9.137, 0.064, 6.377], [9.846, 2.062, 0.278], [7.8, 8.11, 3.925], [9.525, 3.217, 7.828], [10.523, 8.256, 6.553], [3.76, 2.048, 3.793], [3.521, 8.906, 10.158], [3.88, 10.247, 7.308], [7.431, 9.764, 0.807], [7.02, 8.684, 8.285], [7.985, 5.945, 6.859], [3.651, 4.173, 1.196], [6.981, 2.229, 1.496], [6.995, 4.181, 9.796], [0.56, 10.887, 9.111], [4.707, 6.391, 8.416], [5.288, 3.028, 7.111]], "O": [[2.867, 6.244, 7.553], [5.038, 1.761, 5.431], [1.89, 2.421, 4.609], [8.462, 4.067, 5.788], [7.663, 10.589, 7.867], [7.234, 2.572, 8.136], [3.241, 6.22, 4.326], [7.279, 7.712, 1.905], [4.327, 6.943, 10.359], [7.19, 10.17, 3.439], [0.116, 3.862, 0.172], [1.634, 1.808, 8.406], [4.972, 8.992, 8.587], [7.561, 1.11, 5.447], [2.589, 0.605, 6.255], [0.615, 4.268, 8.394], [4.872, 1.162, 8.366], [5.353, 4.465, 8.588], [5.857, 1.501, 3.033], [3.154, 3.417, 6.791], [1.922, 8.21, 0.464], [8.894, 7.711, 7.791], [0.414, 7.497, 8.653], [8.606, 4.924, 8.542], [1.918, 5.355, 1.659], [3.184, 8.639, 5.907], [0.729, 6.59, 6.111], [4.373, 4.009, 3.307], [10.124, 6.894, 0.321], [8.5, 0.636, 1.339], [6.938, 5.945, 0.087], [3.337, 8.487, 2.877], [9.145, 9.168, 5.186], [1.016, 10.213, 2.074], [5.422, 3.176, 0.442], [0.016, 1.708, 2.321], [9.498, 9.032, 2.077], [9.381, 5.444, 2.26], [4.509, 6.116, 2.025], [5.332, 9.032, 0.859], [10.761, 10.171, 7.308], [5.554, 9.994, 5.692], [2.441, 10.021, 8.824], [9.821, 1.56, 9.071], [10.614, 9.415, 10.521], [4.315, 10.626, 3.641], [10.532, 4.11, 4.044], [6.381, 0.61, 10.623], [8.021, 8.516, 10.154], [8.221, 3.307, 0.281], [8.181, 3.059, 3.222], [5.641, 7.458, 4.282], [0.056, 2.563, 6.353], [8.595, 6.388, 4.829], [2.987, 2.141, 1.896], [5.434, 4.843, 5.636], [6.854, 5.245, 3.351], [6.294, 7.016, 7.263], [0.706, 7.419, 2.592], [3.315, 10.829, 0.552], [3.043, 3.309, 10.272], [0.896, 1.317, 10.743], [10.143, 0.837, 4.688]], "W": [[8.781, 4.525, 4.013], [6.204, 0.426, 4.553], [5.206, 5.521, 4.017], [0.385, 8.686, 1.303], [1.88, 2.199, 6.636]]}}, "structure_relaxed_by_dft": {"cubic_cell_side_angstrom": 10.877, "positions_angstrom": {"Ga": [[0.115, 5.333, 1.289], [4.042, 9.878, 1.973], [1.304, 3.152, 9.758], [0.12, 2.347, 4.106], [1.052, 5.907, 7.931], [5.571, 7.057, 0.838], [4.328, 8.814, 4.525], [2.609, 6.788, 2.558], [1.62, 0.999, 1.462], [8.355, 6.476, 1.04], [6.764, 0.932, 8.803], [2.526, 6.882, 5.844], [9.738, 7.878, 9.52]], "In": [[4.27, 1.559, 10.395], [9.586, 10.825, 2.971], [9.133, 0.084, 6.359], [9.818, 2.076, 0.29], [7.772, 8.082, 3.907], [9.482, 3.21, 7.793], [10.472, 8.203, 6.494], [3.735, 2.044, 3.791], [3.494, 8.866, 10.149], [3.863, 10.226, 7.304], [7.368, 9.736, 0.821], [6.998, 8.662, 8.242], [7.927, 5.908, 6.831], [3.662, 4.162, 1.176], [6.965, 2.233, 1.5], [6.973, 4.171, 9.762], [0.543, 10.856, 9.071], [4.691, 6.401, 8.384], [5.279, 3.035, 7.083]], "O": [[2.862, 6.188, 7.524], [5.059, 1.776, 5.405], [1.879, 2.471, 4.597], [8.417, 4.036, 5.766], [7.654, 10.556, 7.833], [7.227, 2.573, 8.104], [3.24, 6.177, 4.313], [7.226, 7.687, 1.893], [4.266, 6.887, 10.334], [7.129, 10.127, 3.369], [0.11, 3.886, 0.153], [1.644, 1.776, 8.37], [4.952, 8.953, 8.579], [7.571, 1.102, 5.393], [2.611, 0.627, 6.202], [0.622, 4.202, 8.318], [4.866, 1.158, 8.334], [5.355, 4.481, 8.538], [5.819, 1.502, 3.006], [3.153, 3.429, 6.766], [1.946, 8.152, 0.537], [8.859, 7.673, 7.754], [0.43, 7.453, 8.623], [8.59, 4.928, 8.523], [1.939, 5.309, 1.647], [3.159, 8.614, 5.924], [0.711, 6.531, 6.068], [4.379, 3.985, 3.288], [10.094, 6.886, 0.32], [8.484, 0.622, 1.32], [6.903, 5.945, 0.044], [3.304, 8.467, 2.92], [9.097, 9.145, 5.158], [0.965, 10.165, 2.078], [5.42, 3.174, 0.425], [0.013, 1.729, 2.305], [9.457, 8.955, 2.108], [9.324, 5.426, 2.245], [4.499, 6.1, 2.033], [5.272, 9.004, 0.852], [10.73, 10.099, 7.283], [5.554, 9.956, 5.689], [2.429, 9.988, 8.816], [9.756, 1.542, 9.037], [10.599, 9.367, 10.489], [4.278, 10.616, 3.661], [10.512, 4.139, 4.032], [6.343, 0.605, 10.604], [7.995, 8.508, 10.123], [8.2, 3.317, 0.291], [8.19, 3.014, 3.205], [5.633, 7.432, 4.276], [0.025, 2.521, 6.325], [8.579, 6.369, 4.816], [2.973, 2.149, 1.888], [5.432, 4.829, 5.627], [6.851, 5.208, 3.339], [6.257, 7.017, 7.199], [0.666, 7.316, 2.576], [3.267, 10.801, 0.571], [3.05, 3.301, 10.215], [0.895, 1.326, 10.697], [10.16, 0.797, 4.667]], "W": [[8.743, 4.516, 3.991], [6.188, 0.432, 4.523], [5.19, 5.503, 4.001], [0.348, 8.62, 1.296], [1.872, 2.211, 6.608]]}}, "run_times": ["melt and quench on the learned potential PET-MAD-S 1.6 (with VASP's single points, to correct its pressure), 6 runs (100 to 104 atoms): 2,453 to 3,916 s each on 16 vCPUs (AMD EPYC, Intel Xeon).", "r²SCAN+rVV10 relaxation in VASP, 6 runs (100 to 104 atoms): 3,788 to 7,017 s each on 16 vCPUs (AMD EPYC, Intel Xeon).", "r²SCAN response to a field in VASP, 4 runs (100 atoms): 2,588 to 3,911 s each on 16 vCPUs (AMD EPYC, Intel Xeon).", "r²SCAN+rVV10 force constants in VASP, 4 runs (100 atoms): 1,535 to 2,399 s each on 16 vCPUs (AMD EPYC, Intel Xeon).", "r²SCAN+rVV10 elastic constants in VASP, 6 runs (100 to 104 atoms): 2,238 to 4,513 s each on 16 vCPUs (AMD EPYC, Intel Xeon).", "HSE06 levels in VASP, 4 runs (100 atoms): 287 to 447 s each on 16 vCPUs (AMD EPYC, Intel Xeon).", "r²SCAN optical spectrum in VASP, 4 runs (100 atoms): 1,319 to 2,654 s each on 16 vCPUs (AMD EPYC, Intel Xeon)."]}